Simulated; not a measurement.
{"formula": "Au5InSb2", "space_group": "P2_1/m", "property": "Mössbauer parameters", "of": {"nucleus": "121Sb"}, "method": {"name": "r²SCAN", "program": "dft", "known_error": "In our tests its isomer shifts missed 16 measured ones by 0.5 mm/s on average, and its quadrupole couplings missed 83 measured ones of various elements, three of them Sb's, by 10% in the median."}, "notes": ["The parameters are for atoms at rest. Velocities are for the γ ray of 37.13 keV. The coupling is eQVzz, for the ground level's tabulated quadrupole moment Q of −543 mb (Stone, IAEA, INDC(NDS)-0833, 2021).", "The isomer shift is against InSb, from the density at the nucleus by a straight line that is fitted to the measured shifts of 16 sites. In our tests that line put InSb itself at +0.47 mm/s, and not at zero. How well it ranks similar crystals hasn't been tested.", "Spin–orbit coupling is left out, which can move the gradients at and beside Au, In and Sb. In our tests it moved some heavy elements' by next to nothing, and Bi's in Bi₂Se₃ by over half."], "structure": {"cell": {"a": 4.892, "b": 12.326, "c": 5.933, "beta": 98.09}, "sites": [["Au", "2e", 0.1402, 0.25, 0.4601], ["Au", "4f", 0.1887, 0.0353, 0.7189], ["Au", "4f", 0.3167, 0.64, 0.3735], ["In", "2e", 0.7383, 0.25, 0.0591], ["Sb", "4f", 0.3025, 0.073, 0.1926]], "relaxed_in": "r²SCAN", "starting_structure": "a calculated one from the Alexandria database"}, "values": {"sites": {"Sb": {"isomer_shift_mm_per_s": -2.29, "quadrupole_coupling_mm_per_s": -4.32, "Vzz_1e21_V_per_m2": 9.86, "asymmetry": 0.12, "Vzz_axis": "at 85° to its shortest bond (to Au)"}}}, "ground_state": {"method": "r²SCAN", "program": "dft", "energy_above_hull_meV_per_atom": 100, "magnetic_order": "none"}, "notes_on_the_results": {"notes": ["By Löwdin's projections, Sb's valence shell holds 1.80 s and 3.43 p electrons, of which the p orbital along the axis of Vzz holds 1.11 electrons, and the two across it 1.16 each on average. These counts move charge from anions to cations, so they compare only between sites with like neighbours, and to about 0.03 electron. In our tests an imbalance of under 0.2 electron followed the gradient poorly. In a few test crystals an s electron was worth about −19 mm/s of shift, and a p electron +1."]}, "run_times": {"this_property": ["r²SCAN single point with electric field gradients, 2 runs (16 atoms): 31 s (252 k-points) and 46 s (576 k-points) on 16 vCPUs (Intel Xeon).", "r²SCAN single point (16 atoms, 252 k-points): 63 s on 16 vCPUs (Intel Xeon).", "Together these used 37 vCPU-minutes."]}}